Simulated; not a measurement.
{"formula": "Nb14MoIr", "space_group": "P4/mmm", "property": "Mössbauer parameters", "of": {"nucleus": "193Ir"}, "method": {"name": "r²SCAN", "program": "dft", "known_error": "These runs use's own PAW data, which differ from the ground state's."}, "notes": ["Spin–orbit coupling is left out, which can move the gradients at and beside Ir. In our tests it moved some heavy elements' by next to nothing, and Bi's in Bi₂Se₃ by over half."], "structure": {"cell": {"a": 6.527, "c": 6.567}, "sites": [["Nb", "1a", 0, 0, 0], ["Nb", "1c", 0.5, 0.5, 0], ["Nb", "2e", 0, 0.5, 0.5], ["Nb", "2f", 0, 0.5, 0], ["Nb", "8r", 0.2496, 0.2496, 0.2545], ["Mo", "1b", 0, 0, 0.5], ["Ir", "1d", 0.5, 0.5, 0.5]], "relaxed_in": "r²SCAN", "starting_structure": "a calculated one from the Alexandria database"}, "values": {"sites": {"Ir": {"isomer_shift_mm_per_s": 1.38, "quadrupole_splitting_mm_per_s": 0.06, "Vzz_1e21_V_per_m2": 0.37, "asymmetry": 0, "Vzz_axis": "along c"}}}, "ground_state": {"method": "r²SCAN", "program": "dft", "energy_above_hull_meV_per_atom": 3, "magnetic_order": "none"}, "notes_on_the_results": {"notes": ["The parameters are for atoms at rest. Velocities are for the γ ray of 73 keV. The splitting has the sign of eQVzz, for the ground level's tabulated quadrupole moment Q of +751 mb (Stone, IAEA, INDC(NDS)-0833, 2021).", "At Ir, a coarser mesh of k-points changes the quadrupole splitting by 0.01 mm/s.", "By Löwdin's projections in the DFT code, Ir's d orbitals hold 7.80 electrons, and dxy + dx²−y² − (dxz + dyz)/2 − dz² is 0.00, with z along the axis of Vzz. These counts move charge from anions to cations, so they compare only between sites with like neighbours, and to about 0.03 electron. A positive imbalance makes Vzz more positive, but uneven p orbitals, which aren't counted, often outweigh it.", "The isomer shift is against Ir metal, from the density at the nucleus by a straight line that is fitted to the measured shifts of 7 sites. So few sites make the known error itself unsure, and five of them are complex ions, which we calculated in salts of our own choice."]}, "run_times": {"this_property": ["r²SCAN single point with electric field gradients (16 atoms, 686 k-points): 59 s on 4 vCPUs (Intel Xeon).", "r²SCAN single point with electric field gradients on a coarser k-mesh as a check (16 atoms, 320 k-points): 45 s on 4 vCPUs (Intel Xeon).", "r²SCAN single point (16 atoms, 700 k-points): 28 s on 16 vCPUs (Intel Xeon).", "Together these used 14 vCPU-minutes."]}}